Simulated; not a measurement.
{"property": "core-level binding energies and their shifts (XPS)", "surface": "amorphous Al₂O₃ with 7.2 OH per nm²", "species": "Ru(EtCp)(dmpd) ((2,4-dimethylpentadienyl)(ethylcyclopentadienyl)ruthenium), adsorbed whole. No atom of it is within bonding distance of the surface, and it has no ordinary hydrogen bond.", "structure_from": "r²SCAN+rVV10 in our DFT code relaxed it, after a search with a learned potential. It's the lowest structure found in which the adsorbate stays whole, and its reactions, which may lead lower, weren't searched for. In that functional it lies at -1.30 eV from the clean slab and the free adsorbate.", "series": ["Core levels after adsorption of compounds of Ru on amorphous Al₂O₃ with 7.2 OH per nm², changing the ligands", "Core levels after adsorption of Ru(EtCp)(dmpd) on hydroxylated amorphous oxides, changing the oxide"], "slab": "The slab was cut from a glass that the learned potential PET-MAD-S 1.6 quenched from the melt, and that r²SCAN+rVV10 relaxed to zero stress. Its lower part is held, and carries three split water molecules. That potential placed the water, and annealed the slab, and r²SCAN+rVV10 then chose among several forms. Here its cell has 36 Al, 61 O, 34 H, Ru and 14 C in all, on 1.11 nm², which makes 0.90 of the added species per nm². This is one patch of 1.1 nm² of one glass, whose sites differ from each other and from other patches'. The clean face is metastable, as a rearranged form of a slab of 111 atoms lies about 1.0 eV lower in r²SCAN+rVV10.", "definition": "A binding energy is the energy that takes one electron out of that atom's core shell, with the other electrons relaxed and the nuclei held, as in the main line of an X-ray photoelectron spectrum (XPS). It counts from the clean face's vacuum level, with the substrate's own lines held where they are on the clean face, as spectra are aligned in practice. A measured spectrum counts from the sample's Fermi level, and so lies several eV lower, so it's the distances between the lines here, the substrate's included, that compare with one. A shift is this line less the other, so that a positive one is a higher binding energy. Its initial-state part is the change in the depth of the shell's Kohn–Sham level without a hole, and its final-state part is the rest, which is negative where the hole is better screened. Satellites, multiplets and vibrations are left out.", "method": "Plane-wave PAW DFT in VASP 6.6.1, in r²SCAN, HSE06 and PBEsol, all on that one structure, with a cutoff of 450 eV, real-space projectors, Gaussian smearing of 0.05 eV, the Γ point, and the Coulomb kernel cut off across the vacuum. The PAW files are Al_GW, O, H, Ru and C. Each energy is the difference of two self-consistent total energies, with and without the hole (ΔSCF). The hole is spherical and has no spin, and the rest of the core is frozen. The runs have no spin. The electron leaves the slab. Our own classical correction turns the thin slab, with a hole in every cell, into a thick solid with one hole. It treats the hole as a charge in a layered dielectric (after Komsa and Pasquarello, Phys. Rev. Lett. 110, 095505, 2013), whose permittivity is the slab's own answer to a field in r²SCAN. With a hole the bands' fillings are held, with few or no empty bands, so VASP's warnings of too few bands and of their order are expected. The energy is minimised until a step gains under 3 meV, or for at most 16 steps (twice, if those still gain over 30), in PBEsol from the ground state's orbitals, and then in each other functional from the last one's. That aims at the state which grows out of the ground state, though where the hole pulls an empty level down, electrons can drift into it. Charges are Bader's, from critic2, and count the hole's own. They're only a rough guide to a shift, since a hole makes its atom's basin swell, and the border between two atoms of one element moves easily. So a species' gain of Bader electrons overstates what the hole draws from the slab, most of all where its atom is bonded to the surface. A bond here is a distance within about 0.4 Å of the sum of two covalent radii.", "scale": "The calculation gives only differences, so each functional is made to match one measured line of each element, which no shift depends on: Ru 3d5/2 at 280 eV from the Fermi level in ruthenium (as given by the X-Ray Data Booklet), with HSE06 made to match r²SCAN on RuCp2 gas instead; C 1s at 290.84 eV in CH4 gas (as given by Wang and Chong, 2025); Al 2p3/2 at 72.7 eV from the Fermi level in aluminium (as given by Preobrajenski et al., 2021), with HSE06 made to match r²SCAN on AlCl3 gas instead; O 1s at 539.9 eV in H2O gas (as given by Ozaki et al., 2016). ", "known_errors": "Our lab check was on OH, water and small molecules on oxides, half of them on TiO₂. r²SCAN missed 14 measured shifts between two lines of one element in one sample by 0.30 eV on average, or 11% of their mean size (HSE06 by 0.31 eV and PBEsol by 0.29 eV), and by 1.1 at most, and had the right sign in 14 of the 14 of 0.2 eV or more. It missed 4 distances between lines of unlike elements by 0.34 eV on average, or 0.16% (HSE06 by 0.26 eV and PBEsol by 0.53 eV), and by 0.5 at most. That met our own marks. It had no case like this one, with such a species on this sort of substrate, so these values' errors may be larger. A transition metal's own line in a compound is less sure: r²SCAN missed 6 measured shifts of Ti, Cr, Fe and Co between gases by 0.45 eV on average, or 18% (HSE06 by 0.30 eV). The scale of Ru and Al is set in a metallic crystal, and carries over to other materials less well. On such scales r²SCAN's binding energies of gases were off from measurements by -0.1 to +0.1 eV for Sn, -1.2 to -0.3 eV for Ti, -1.1 to -0.3 eV for Cr, +0.3 to +0.4 eV for Fe and +0.2 to +0.9 eV for Co (at most 0.3%), and no other element was tested. A distance between such a line and another element's has that error too, and shifts between like compounds should be surer. On the molecules by which we chose the PAW files, r²SCAN's shifts differed on average from those of all-electron PySCF, whose whole core relaxes, by 0.34 eV for Ru (5%; 3 molecules; 0.07 eV in the final-state part alone), 0.05 eV for C (1%; 10 molecules; 0.03 eV in the final-state part alone), 0.15 eV for Al (6%; 6 molecules; 0.09 eV in the final-state part alone) and 0.03 eV for O (2%; 8 molecules; 0.05 eV in the final-state part alone). In tests on a few insulators and semiconductors, a line moved by 0.03 eV on average and 0.16 at most with the holes twice as far apart, at the same coverage (21 holes, in PBEsol); by 0.03 eV on average and 0.10 at most with a thicker slab (9 holes, in PBEsol); by 0.01 eV on average and 0.08 at most with a finer k-mesh (15 holes, in PBEsol); by 0.03 eV on average and 0.13 at most with a cutoff of 600 eV and exact projectors (9 holes, in r²SCAN). Between our thin slabs of one compound, the distance of the substrate's own lines from each other varies by up to about 0.4 eV (0.7 in SrTiO₃). No shift of a surface species from a free molecule was checked against measurements, and such a one also has the error of the face's vacuum level. The lines are for this coverage, and include the field of the species in the other cells. In three PBEsol tests outside metals, a quarter of the coverage moved a line by 0.14 to 0.37 eV, or 14 to 27% of the species' change to the vacuum level. A line also depends on its structure: bonds 0.02 Å shorter moved one molecule's Hf 4f by 0.22 eV.", "substrate": {"about": "Its own lines are of a hole on one atom near the clean slab's middle, which is only 5 Å under its outermost atoms, moved by their initial-state shifts to the mean of that element's atoms there.", "binding_energy_eV": {"Al 2p3/2": {"r²SCAN": 79.2, "HSE06": 79.16, "PBEsol": 78.93}, "O 1s": {"r²SCAN": 536.03, "HSE06": 535.99, "PBEsol": 536.04}}, "standard_deviation_of_those_atoms'_levels_in_r²SCAN_eV": {"Al": 0.38, "O": 0.44}, "electronic_permittivity_in_the_slab's_middle_in_r²SCAN": 2.8, "change_of_the_vacuum_level_from_the_clean_face's_in_r²SCAN_eV": -0.48}, "lines": [{"line": "Ru 3d5/2", "atom": "Ru1", "which_is": "Ru in Ru(EtCp)(dmpd) (which has no bond to the surface), bonded to 10 C", "atoms_like_it_with_itself": 1, "bond_lengths_ang": {"C": "2.15 to 2.22"}, "height_over_the_clean_face's_outermost_heavy_atom_ang": 1.9, "binding_energy_eV": {"r²SCAN": 285.41, "HSE06": 285.43, "PBEsol": 285.27}, "shifts": [{"from": "free Ru(EtCp)(dmpd)'s Ru bonded to 10 C", "eV": {"r²SCAN": -0.2, "HSE06": -0.19, "PBEsol": -0.27}, "initial-state_part_in_r²SCAN_eV": 0.46, "final-state_part_in_r²SCAN_eV": -0.66}], "in_r²SCAN": {"bader_charge_without_and_with_the_hole_e": [0.62, 0.35], "species'_gain_of_bader_electrons_with_the_hole": 0.07, "correction_for_the_hole's_images_already_included_eV": 3.27}}, {"line": "C 1s", "atom": "C2", "which_is": "C in Ru(EtCp)(dmpd) (which has no bond to the surface), bonded to 2 H, C and Ru", "atoms_like_it_with_itself": 2, "bond_lengths_ang": {"H": [1.08, 1.09], "C": [1.43], "Ru": [2.17]}, "height_over_the_clean_face's_outermost_heavy_atom_ang": 2.2, "binding_energy_eV": {"r²SCAN": 288.78, "HSE06": 288.84, "PBEsol": 288.86}, "shifts": [{"from": "free Ru(EtCp)(dmpd)'s C bonded to 2 H, C and Ru", "eV": {"r²SCAN": -0.25, "HSE06": -0.23, "PBEsol": -0.32}, "initial-state_part_in_r²SCAN_eV": 0.43, "final-state_part_in_r²SCAN_eV": -0.68}], "in_r²SCAN": {"bader_charge_without_and_with_the_hole_e": [-0.04, -1.19], "species'_gain_of_bader_electrons_with_the_hole": 0.07, "correction_for_the_hole's_images_already_included_eV": 3.29}}, {"line": "C 1s", "atom": "C3", "which_is": "C in Ru(EtCp)(dmpd) (which has no bond to the surface), bonded to H, 2 C and Ru", "atoms_like_it_with_itself": 5, "bond_lengths_ang": {"H": [1.08], "C": [1.43, 1.43], "Ru": [2.2]}, "height_over_the_clean_face's_outermost_heavy_atom_ang": 2.9, "binding_energy_eV": {"r²SCAN": 289.65, "HSE06": 289.75, "PBEsol": 289.7}, "shifts": [{"from": "free Ru(EtCp)(dmpd)'s C bonded to H, 2 C and Ru (the one at 289.82 eV in r²SCAN, 1.42, 1.43 and 2.20 Å from its heavy neighbours)", "eV": {"r²SCAN": -0.17, "HSE06": -0.15, "PBEsol": -0.25}, "initial-state_part_in_r²SCAN_eV": 0.45, "final-state_part_in_r²SCAN_eV": -0.62}], "in_r²SCAN": {"bader_charge_without_and_with_the_hole_e": [-0.14, -1.19], "species'_gain_of_bader_electrons_with_the_hole": 0.07, "range_of_the_like_atoms'_initial-state_shifts_from_this_one_eV": [-0.13, 0.08], "correction_for_the_hole's_images_already_included_eV": 3.31}}, {"line": "C 1s", "atom": "C4", "which_is": "C in Ru(EtCp)(dmpd) (which has no bond to the surface), bonded to 3 C and Ru", "atoms_like_it_with_itself": 3, "bond_lengths_ang": {"C": [1.43, 1.43, 1.5], "Ru": [2.17]}, "height_over_the_clean_face's_outermost_heavy_atom_ang": 1.7, "binding_energy_eV": {"r²SCAN": 289.88, "HSE06": 290.0, "PBEsol": 289.96}, "shifts": [{"from": "free Ru(EtCp)(dmpd)'s C bonded to 3 C and Ru (the mean of 3 such atoms, at 290.18 eV in r²SCAN, which lie from 290.13 to 290.21)", "eV": {"r²SCAN": -0.3, "HSE06": -0.28, "PBEsol": -0.37}, "initial-state_part_in_r²SCAN_eV": 0.41, "final-state_part_in_r²SCAN_eV": -0.71}], "in_r²SCAN": {"bader_charge_without_and_with_the_hole_e": [-0.12, -1.18], "species'_gain_of_bader_electrons_with_the_hole": 0.06, "range_of_the_like_atoms'_initial-state_shifts_from_this_one_eV": [-0.21, 0.03], "correction_for_the_hole's_images_already_included_eV": 3.26}}, {"line": "C 1s", "atom": "C5", "which_is": "C in Ru(EtCp)(dmpd) (which has no bond to the surface), bonded to 3 H and C", "atoms_like_it_with_itself": 3, "bond_lengths_ang": {"H": [1.09, 1.09, 1.09], "C": [1.53]}, "height_over_the_clean_face's_outermost_heavy_atom_ang": 0.7, "binding_energy_eV": {"r²SCAN": 289.77, "HSE06": 289.8, "PBEsol": 289.73}, "shifts": [{"from": "free Ru(EtCp)(dmpd)'s C bonded to 3 H and C (the mean of 3 such atoms, at 290.25 eV in r²SCAN)", "eV": {"r²SCAN": -0.48, "HSE06": -0.48, "PBEsol": -0.54}, "initial-state_part_in_r²SCAN_eV": 0.35, "final-state_part_in_r²SCAN_eV": -0.83}], "in_r²SCAN": {"bader_charge_without_and_with_the_hole_e": [-0.01, -1.1], "species'_gain_of_bader_electrons_with_the_hole": 0.06, "range_of_the_like_atoms'_initial-state_shifts_from_this_one_eV": [-0.25, 0.12], "correction_for_the_hole's_images_already_included_eV": 3.16}}, {"line": "C 1s", "atom": "C6", "which_is": "C in Ru(EtCp)(dmpd) (which has no bond to the surface), bonded to 2 H and 2 C", "atoms_like_it_with_itself": 1, "bond_lengths_ang": {"H": [1.09, 1.09], "C": [1.49, 1.53]}, "height_over_the_clean_face's_outermost_heavy_atom_ang": 1.1, "binding_energy_eV": {"r²SCAN": 289.96, "HSE06": 289.99, "PBEsol": 289.93}, "shifts": [{"from": "free Ru(EtCp)(dmpd)'s C bonded to 2 H and 2 C", "eV": {"r²SCAN": -0.55, "HSE06": -0.53, "PBEsol": -0.62}, "initial-state_part_in_r²SCAN_eV": 0.22, "final-state_part_in_r²SCAN_eV": -0.77}], "in_r²SCAN": {"bader_charge_without_and_with_the_hole_e": [0.09, -1.08], "species'_gain_of_bader_electrons_with_the_hole": 0.06, "correction_for_the_hole's_images_already_included_eV": 3.2}}], "agreement_of_the_functionals": {"shifts_whose_sign_they_agree_on": 6, "shifts_whose_sign_they_disagree_on": 0, "their_mean_span": "0.08 eV, or 25% of the shifts' mean size"}, "structure": {"about": "In Å, with z along the outward normal. The atoms with lines are numbered, and the rest of the species and the slab's nearest atoms follow.", "cell_ang": [[10.363, 0.0, 0.0], [-0.074, 10.699, 0.0], [0.0, 0.0, 27.0]], "atoms": ["Ru1 0.00 0.00 0.00", "C2 1.57 -1.48 0.25", "C3 -0.73 1.85 0.95", "C4 -1.41 -1.63 -0.22", "C5 -3.03 3.33 -1.20", "C6 -2.61 1.89 -0.88", "C -1.20 1.82 -0.40", "C -0.04 1.82 -1.25", "C 1.13 1.85 -0.43", "C 0.70 1.87 0.94", "H -1.36 1.88 1.83", "H -2.71 1.29 -1.79", "H -3.28 1.46 -0.13", "H -2.37 3.74 -1.97", "H -2.98 3.96 -0.32", "H -4.05 3.37 -1.59", "H -0.05 1.79 -2.33", "H 2.15 1.85 -0.77", "H 1.35 1.91 1.80", "C 0.63 -1.58 1.32", "C 1.05 -1.38 2.75", "C -0.76 -1.75 1.05", "C -2.90 -1.54 -0.25", "C -0.64 -1.48 -1.42", "H 2.56 -1.13 0.52", "H 1.58 -2.22 -0.54", "H 1.94 -0.74 2.79", "H 1.32 -2.34 3.20", "H 0.27 -0.92 3.35", "H -1.42 -1.73 1.91", "H -3.32 -1.16 0.68", "H -3.32 -2.53 -0.46", "H -3.24 -0.89 -1.07", "H 0.12 -2.21 -1.69", "H -1.21 -1.10 -2.27", "H -1.58 -2.70 -3.34", "H -2.48 -4.86 -1.95", "O 0.45 2.70 -4.34", "H 1.46 -0.34 -2.01", "H 3.44 -3.08 -1.65", "H 5.17 1.26 -1.81", "O 8.26 4.56 -4.36", "O 2.98 -3.32 -2.46", "O -1.61 -2.76 -4.32", "O 7.42 1.73 -4.42", "O -2.57 -4.11 -2.53", "O -0.52 -0.10 -4.74", "O 2.04 -0.47 -2.79", "O 1.11 -2.71 -4.44", "O 4.56 0.53 -1.93", "Al 2.52 -2.04 -3.55", "Al 7.03 3.34 -4.92", "Al -0.25 -1.78 -5.18", "Al 0.42 1.32 -5.47", "Al 3.54 0.49 -3.32", "O 3.05 2.11 -3.88", "H 6.00 1.24 -4.59", "O 5.31 3.49 -4.70", "Al 2.04 3.61 -4.14"]}, "run_times": ["the ground state of a slab in VASP, in PBEsol and then r²SCAN and then HSE06, with its answer to a field (146 atoms): 880 s on 16 vCPUs (Intel Xeon).", "a core hole of a slab in VASP, in PBEsol and then r²SCAN and then HSE06, 6 runs (146 atoms): 660 to 847 s each on 16 vCPUs (AMD EPYC, Intel Xeon)."]}